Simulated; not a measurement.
{"formula": "Ca2Rh3Ir2B4", "space_group": "Fmmm", "property": "Mössbauer parameters", "of": {"nucleus": "193Ir"}, "method": {"name": "r²SCAN", "program": "dft", "known_error": "These runs use's own PAW data, which differ from the ground state's."}, "notes": ["Spin–orbit coupling is left out, which can move the gradients at and beside Ir. In our tests it moved some heavy elements' by next to nothing, and Bi's in Bi₂Se₃ by over half."], "values": {"sites": {"Ir": {"isomer_shift_mm_per_s": 1.02, "quadrupole_splitting_mm_per_s": 4.7, "Vzz_1e21_V_per_m2": 29.9, "asymmetry": 0.34, "Vzz_axis": "along b"}}}, "structure": {"cell": {"a": 5.469, "b": 9.799, "c": 11.252}, "sites": [["Ca", "8i", 0, 0, 0.3585], ["Rh", "4a", 0, 0, 0], ["Rh", "8e", 0.25, 0.25, 0], ["Ir", "8f", 0.25, 0.25, 0.25], ["B", "16m", 0, 0.1586, 0.1322]], "relaxed_in": "r²SCAN", "starting_structure": "a calculated one from the Open Quantum Materials Database"}, "ground_state": {"method": "r²SCAN", "program": "dft", "energy_above_hull_meV_per_atom": 5, "magnetic_order": "none"}, "notes_on_the_results": {"notes": ["The parameters are for atoms at rest. Velocities are for the γ ray of 73 keV. The splitting has the sign of eQVzz, for the ground level's tabulated quadrupole moment Q of +751 mb (Stone, IAEA, INDC(NDS)-0833, 2021).", "By Löwdin's projections in the DFT code, Ir's d orbitals hold 7.84 electrons, and dxy + dx²−y² − (dxz + dyz)/2 − dz² is −0.34, with z along the axis of Vzz. These counts move charge from anions to cations, so they compare only between sites with like neighbours, and to about 0.03 electron. A positive imbalance makes Vzz more positive, but uneven p orbitals, which aren't counted, often outweigh it.", "The isomer shift is against Ir metal, from the density at the nucleus by a straight line that is fitted to the measured shifts of 7 sites. So few sites make the known error itself unsure, and five of them are complex ions, which we calculated in salts of our own choice."]}, "run_times": {"this_property": ["r²SCAN single point with electric field gradients (11 atoms, 1,372 k-points): 65 s on 4 vCPUs (Intel Xeon).", "r²SCAN single point with electric field gradients on a coarser k-mesh as a check (11 atoms, 9×9×9 k-mesh): 56 s on 4 vCPUs (Intel Xeon).", "r²SCAN single point (11 atoms, 9×9×9 k-mesh): 10 s on 16 vCPUs (AMD EPYC).", "Together these used 11 vCPU-minutes."]}}